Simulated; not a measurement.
{"material": "NiAl(110) on NbB(111) (CrB structure)", "family": "metal films on borides", "design": {"metal": "NiAl(110)", "substrate": "NbB(111)"}, "interface": "NiAl(110) on NbB(111) (CrB structure)", "metal_structure": "caesium chloride", "model": "A clean film on a clean face, at 0 K. It is strained to a common cell with at least six of its atoms to a layer, and never to a smaller one or a multiple of that, even where the two lattices match, so it usually meets the face at many different sites. The work of adhesion is the work to part them, or twice the metal's surface energy if that is less. The contact angle follows from it by the Young–Dupré equation.", "method": "r²SCAN+rVV10 with PAW at 450 eV, in the DFT code. The learned potential PET-MAD searched for the face's reconstruction and the film's placing, and DFT relaxed the lowest that it found, with the ceramic's lower half held and the film's outer layers rigid. There is no dipole correction. Each material's crystal and surface energy, and an insulator's band edges, were calculated once beforehand, and aren't among this design's timed runs.", "check_against_measurements": {"summary": "The work of adhesion was compared with published wetting, mostly read at second hand (Samsonov 1973, Passerone 2006 and 2007, and others). Nearly all is of liquid drops, whose works were divided by 0.78, the median ratio of the liquids' measured tensions to the calculated surface energies. On 18 pairs, changes were 1.21 J/m² off, against 1.36 for predicting none. All 18 were calculated to wet fully, though 13 were measured at over 90°, perhaps on oxidised faces. Each value is then twice the metal's surface energy, whatever the substrate. With one disputed pair, Cu on TiB₂, the method is no better than predicting no change. The height is unchecked. Those pairs are all on TiB₂, ZrB₂ and HfB₂, so the other borides are unchecked, as are films of Sb, Bi and compounds.", "properties": {"work of adhesion": {"bar": "missed, with an error in a change of 1.21 J/m² where at most 0.45 was allowed, and 55% of signs right where 80% were needed", "least_change_taken_as_resolved": "1.3 J/m²"}}}, "warnings": ["The film is perfectly ordered, and none of its elements is let gather at a face. Its contact angle is only formal."], "work_of_adhesion_J_per_m2": 3.64, "work_to_part_J_per_m2": 3.64, "work_to_part_before_sides_relax_J_per_m2": 4.6, "work_to_part_by_PET_MAD_J_per_m2": 3.27, "given_back_as_sides_relax_J_per_m2": {"film": 0.76, "ceramic": 0.2}, "contact_angle_degrees": 35, "metal_surface_energy_J_per_m2": 2.0, "ceramic_surface_energy_mean_of_both_faces_J_per_m2": 3.44, "first_layer_above_highest_ceramic_atom_angstrom": 1.7, "first_layer_to_nearest_ceramic_atom": {"Al–B": {"least_angstrom": 2.2, "mean_angstrom": 2.38, "film_atoms": 9, "film_atoms_near_the_least": 8, "near_means_within_angstrom": 0.35}, "Al–Nb": {"least_angstrom": 2.65, "mean_angstrom": 2.78, "film_atoms": 9, "film_atoms_near_the_least": 9, "near_means_within_angstrom": 0.35}, "Ni–B": {"least_angstrom": 2.0, "mean_angstrom": 2.57, "film_atoms": 9, "film_atoms_near_the_least": 4, "near_means_within_angstrom": 0.35}, "Ni–Nb": {"least_angstrom": 2.47, "mean_angstrom": 2.67, "film_atoms": 9, "film_atoms_near_the_least": 8, "near_means_within_angstrom": 0.35}}, "in_the_top_angstrom_of_a_cell_of_the_bare_face": "2 B and 2 Nb", "area_angstrom2": 103.0, "film_principal_strains": [0.0584, -0.0634], "angle_as_laid_between_film_shortest_in_plane_bond_and_face_shortest_repeat_degrees": 5.5, "k_mesh": [6, 1, 1], "crystals": ["NbB is indexed in Cmcm, with a = 3.293 Å, b = 8.729 Å, c = 3.163 Å, as DFT relaxed it. It started from the Crystallography Open Database's entry 1511254, which PET-MAD relaxed first.", "NiAl is indexed in Pm-3m, with a = 2.857 Å, as DFT relaxed it. It started from the Crystallography Open Database's entry 9008802, which PET-MAD relaxed first."], "structure_relaxed_by_PET_MAD": {"cell_angstrom": [[-4.665, 0.0, 0.0], [-1.147, -22.078, 0.0], [0.0, 0.0, 26.386]], "elements": ["B", "B", "B", "B", "B", "Nb", "Nb", "Nb", "Nb", "Nb", "Nb", "Nb", "Nb", "Nb", "Nb", "B", "B", "B", "B", "B", "B", "B", "B", "B", "B", "Nb", "Nb", "Nb", "Nb", "Nb", "Nb", "Nb", "Nb", "Nb", "Nb", "B", "B", "B", "B", "B", "B", "B", "B", "B", "B", "Nb", "Nb", "Nb", "Nb", "Nb", "Nb", "Nb", "Nb", "Nb", "Nb", "B", "B", "B", "B", "B", "B", "B", "B", "B", "B", "Nb", "Nb", "Nb", "Nb", "Nb", "Nb", "Nb", "Nb", "Nb", "Nb", "B", "B", "B", "B", "B", "Al", "Al", "Al", "Al", "Al", "Al", "Al", "Al", "Al", "Ni", "Ni", "Ni", "Ni", "Ni", "Ni", "Ni", "Ni", "Ni", "Al", "Al", "Al", "Al", "Al", "Al", "Al", "Al", "Al", "Ni", "Ni", "Ni", "Ni", "Ni", "Ni", "Ni", "Ni", "Ni", "Al", "Al", "Al", "Al", "Al", "Al", "Al", "Al", "Al", "Ni", "Ni", "Ni", "Ni", "Ni", "Ni", "Ni", "Ni", "Ni", "Al", "Al", "Al", "Al", "Al", "Al", "Al", "Al", "Al", "Ni", "Ni", "Ni", "Ni", "Ni", "Ni", "Ni", "Ni", "Ni"], "positions_angstrom": [[-3.412, -13.725, 5.5], [-2.25, -9.309, 5.5], [-1.087, -4.894, 5.5], [-4.59, -0.478, 5.5], [-4.574, -18.14, 5.5], [-4.642, -15.77, 5.596], [-3.479, -11.354, 5.596], [-2.317, -6.939, 5.596], [-1.155, -2.523, 5.596], [-1.139, -20.186, 5.596], [-2.28, -17.51, 6.088], [-1.118, -13.094, 6.088], [-4.621, -8.679, 6.088], [-3.458, -4.263, 6.088], [-3.443, -21.926, 6.088], [-2.422, -15.121, 6.096], [-1.26, -10.705, 6.096], [-4.763, -6.29, 6.096], [-3.6, -1.874, 6.096], [-3.585, -19.536, 6.096], [-3.392, -16.01, 7.583], [-2.23, -11.595, 7.583], [-1.067, -7.179, 7.583], [-4.57, -2.763, 7.583], [-4.554, -20.426, 7.583], [-3.512, -13.614, 7.799], [-2.349, -9.198, 7.799], [-1.187, -4.783, 7.799], [-0.025, -0.367, 7.799], [-4.674, -18.03, 7.799], [-1.137, -15.374, 8.24], [-4.639, -10.959, 8.24], [-3.477, -6.543, 8.24], [-2.315, -2.128, 8.24], [-2.299, -19.79, 8.24], [-2.428, -17.395, 8.431], [-1.266, -12.98, 8.431], [-4.768, -8.564, 8.431], [-3.606, -4.148, 8.431], [-3.59, -21.811, 8.431], [-2.222, -13.878, 9.823], [-1.022, -9.469, 9.82], [-4.532, -5.047, 9.846], [-3.4, -0.62, 9.847], [-3.414, -18.288, 9.825], [-3.538, -15.895, 10.016], [-2.322, -11.487, 10.017], [-1.149, -7.071, 10.02], [-4.682, -2.653, 10.016], [-4.713, -20.314, 10.017], [-1.177, -17.652, 10.458], [-4.634, -13.248, 10.455], [-3.421, -8.839, 10.428], [-2.278, -4.419, 10.479], [-2.311, -22.057, 10.509], [-1.291, -15.258, 10.66], [-4.714, -10.862, 10.647], [-3.554, -6.424, 10.662], [-2.439, -1.991, 10.662], [-2.49, -19.664, 10.656], [-2.267, -16.134, 12.057], [-0.976, -11.716, 12.04], [-4.457, -7.342, 12.001], [-3.346, -2.899, 11.967], [-3.462, -20.555, 12.032], [-2.374, -13.782, 12.213], [-1.083, -9.384, 12.198], [-4.626, -4.972, 12.298], [-3.535, -0.513, 12.342], [-3.617, -18.18, 12.229], [-4.701, -15.503, 12.7], [-3.372, -11.142, 12.678], [-2.209, -6.769, 12.643], [-1.082, -2.277, 12.578], [-1.265, -19.885, 12.647], [-1.372, -17.52, 12.784], [-4.796, -13.094, 12.8], [-3.442, -8.737, 12.728], [-2.276, -4.35, 12.898], [-2.396, -21.926, 12.952], [-5.56, -3.617, 14.863], [-6.722, -1.057, 14.768], [-8.167, -5.49, 14.746], [-5.424, -11.078, 14.551], [-6.892, -8.644, 14.721], [-8.401, -13.408, 14.727], [-5.027, -18.032, 14.667], [-6.992, -15.89, 14.46], [-8.542, -20.501, 14.38], [-8.018, -3.01, 13.972], [-4.415, -1.116, 14.917], [-5.888, -5.974, 14.98], [-7.69, -11.032, 15.119], [-4.526, -7.649, 14.046], [-6.064, -13.504, 14.743], [-7.308, -18.39, 14.751], [-4.638, -15.719, 15.148], [-6.281, -20.889, 14.923], [-6.728, -4.864, 16.934], [-8.128, -2.485, 16.684], [-5.267, -7.364, 16.79], [-6.968, -12.287, 16.895], [-8.533, -9.683, 16.82], [-5.505, -14.577, 16.917], [-7.311, -19.592, 16.827], [-8.57, -17.134, 16.875], [-6.008, -22.062, 16.96], [-5.794, -2.332, 16.919], [-8.356, -21.885, 16.719], [-4.415, -4.858, 16.882], [-6.198, -9.813, 16.861], [-7.61, -7.252, 16.661], [-4.656, -12.163, 16.76], [-6.246, -17.059, 16.746], [-7.807, -14.661, 16.857], [-4.982, -19.506, 16.751], [-5.027, -3.626, 18.866], [-6.454, -1.172, 18.866], [-8.264, -6.079, 18.866], [-5.409, -10.985, 18.866], [-6.837, -8.532, 18.866], [-8.646, -13.438, 18.866], [-5.791, -18.344, 18.866], [-7.219, -15.891, 18.866], [-9.028, -20.797, 18.866], [-7.359, -3.626, 18.866], [-4.122, -1.172, 18.866], [-5.932, -6.079, 18.866], [-7.742, -10.985, 18.866], [-4.504, -8.532, 18.866], [-6.314, -13.438, 18.866], [-8.124, -18.344, 18.866], [-4.886, -15.891, 18.866], [-6.696, -20.797, 18.866], [-6.646, -4.852, 20.886], [-8.073, -2.399, 20.886], [-5.218, -7.305, 20.886], [-7.028, -12.212, 20.886], [-8.455, -9.758, 20.886], [-5.6, -14.665, 20.886], [-7.41, -19.571, 20.886], [-8.838, -17.118, 20.886], [-5.982, -22.024, 20.886], [-5.741, -2.399, 20.886], [-8.315, -22.024, 20.886], [-4.313, -4.852, 20.886], [-6.123, -9.758, 20.886], [-7.55, -7.305, 20.886], [-4.695, -12.212, 20.886], [-6.505, -17.118, 20.886], [-7.932, -14.665, 20.886], [-5.077, -19.571, 20.886]]}, "structure_relaxed_by_DFT": {"cell_angstrom": [[-4.665, 0.0, 0.0], [-1.147, -22.078, 0.0], [0.0, 0.0, 26.386]], "elements": ["B", "B", "B", "B", "B", "Nb", "Nb", "Nb", "Nb", "Nb", "Nb", "Nb", "Nb", "Nb", "Nb", "B", "B", "B", "B", "B", "B", "B", "B", "B", "B", "Nb", "Nb", "Nb", "Nb", "Nb", "Nb", "Nb", "Nb", "Nb", "Nb", "B", "B", "B", "B", "B", "B", "B", "B", "B", "B", "Nb", "Nb", "Nb", "Nb", "Nb", "Nb", "Nb", "Nb", "Nb", "Nb", "B", "B", "B", "B", "B", "B", "B", "B", "B", "B", "Nb", "Nb", "Nb", "Nb", "Nb", "Nb", "Nb", "Nb", "Nb", "Nb", "B", "B", "B", "B", "B", "Al", "Al", "Al", "Al", "Al", "Al", "Al", "Al", "Al", "Ni", "Ni", "Ni", "Ni", "Ni", "Ni", "Ni", "Ni", "Ni", "Al", "Al", "Al", "Al", "Al", "Al", "Al", "Al", "Al", "Ni", "Ni", "Ni", "Ni", "Ni", "Ni", "Ni", "Ni", "Ni", "Al", "Al", "Al", "Al", "Al", "Al", "Al", "Al", "Al", "Ni", "Ni", "Ni", "Ni", "Ni", "Ni", "Ni", "Ni", "Ni", "Al", "Al", "Al", "Al", "Al", "Al", "Al", "Al", "Al", "Ni", "Ni", "Ni", "Ni", "Ni", "Ni", "Ni", "Ni", "Ni"], "positions_angstrom": [[-3.412, -13.725, 5.5], [-2.25, -9.309, 5.5], [-1.087, -4.894, 5.5], [-4.59, -0.478, 5.5], [-4.574, -18.14, 5.5], [-4.642, -15.77, 5.596], [-3.479, -11.354, 5.596], [-2.317, -6.939, 5.596], [-1.155, -2.523, 5.596], [-1.139, -20.186, 5.596], [-2.28, -17.51, 6.088], [-1.118, -13.094, 6.088], [-4.621, -8.679, 6.088], [-3.458, -4.263, 6.088], [-3.443, -21.926, 6.088], [-2.422, -15.121, 6.096], [-1.26, -10.705, 6.096], [-4.763, -6.29, 6.096], [-3.6, -1.874, 6.096], [-3.585, -19.536, 6.096], [-3.392, -16.01, 7.583], [-2.23, -11.595, 7.583], [-1.067, -7.179, 7.583], [-4.57, -2.763, 7.583], [-4.554, -20.426, 7.583], [-3.512, -13.614, 7.799], [-2.349, -9.198, 7.799], [-1.187, -4.783, 7.799], [-0.025, -0.367, 7.799], [-4.674, -18.03, 7.799], [-1.137, -15.374, 8.24], [-4.639, -10.959, 8.24], [-3.477, -6.543, 8.24], [-2.315, -2.128, 8.24], [-2.299, -19.79, 8.24], [-2.428, -17.395, 8.431], [-1.266, -12.98, 8.431], [-4.768, -8.564, 8.431], [-3.606, -4.148, 8.431], [-3.59, -21.811, 8.431], [-2.228, -13.873, 9.805], [-1.034, -9.462, 9.809], [-4.537, -5.044, 9.832], [-3.4, -0.615, 9.832], [-3.415, -18.282, 9.81], [-3.542, -15.892, 9.996], [-2.334, -11.484, 9.996], [-1.157, -7.07, 10.007], [-4.684, -2.644, 10.0], [-4.708, -20.306, 10.005], [-1.183, -17.627, 10.448], [-4.646, -13.233, 10.439], [-3.436, -8.83, 10.427], [-2.291, -4.407, 10.46], [-2.32, -22.035, 10.496], [-1.296, -15.243, 10.635], [-4.73, -10.847, 10.624], [-3.57, -6.422, 10.648], [-2.446, -1.988, 10.641], [-2.488, -19.645, 10.633], [-2.275, -16.116, 12.042], [-0.984, -11.703, 12.028], [-4.479, -7.337, 12.009], [-3.344, -2.9, 11.959], [-3.451, -20.544, 12.027], [-2.38, -13.763, 12.173], [-1.105, -9.374, 12.181], [-4.63, -4.956, 12.261], [-3.51, -0.518, 12.293], [-3.602, -18.172, 12.199], [-4.694, -15.464, 12.658], [-3.376, -11.133, 12.639], [-2.216, -6.744, 12.616], [-1.074, -2.262, 12.54], [-1.237, -19.862, 12.606], [-1.384, -17.5, 12.789], [-4.809, -13.076, 12.784], [-3.455, -8.721, 12.727], [-2.283, -4.321, 12.878], [-2.368, -21.912, 12.961], [-5.573, -3.587, 14.833], [-6.765, -1.069, 14.747], [-8.19, -5.447, 14.719], [-5.364, -10.985, 14.554], [-6.876, -8.598, 14.707], [-8.381, -13.386, 14.696], [-4.956, -18.005, 14.632], [-6.996, -15.852, 14.432], [-8.466, -20.456, 14.31], [-8.022, -3.004, 13.96], [-4.457, -1.096, 14.861], [-5.905, -5.943, 14.932], [-7.632, -11.009, 15.076], [-4.508, -7.644, 14.068], [-6.04, -13.418, 14.68], [-7.228, -18.363, 14.727], [-4.649, -15.691, 15.114], [-6.215, -20.869, 14.885], [-6.755, -4.835, 16.884], [-8.157, -2.471, 16.634], [-5.299, -7.342, 16.744], [-6.955, -12.271, 16.852], [-8.538, -9.636, 16.752], [-5.508, -14.534, 16.859], [-7.307, -19.573, 16.787], [-8.531, -17.108, 16.822], [-6.028, -22.052, 16.918], [-5.82, -2.303, 16.892], [-8.376, -21.836, 16.636], [-4.444, -4.854, 16.861], [-6.205, -9.8, 16.853], [-7.653, -7.195, 16.584], [-4.636, -12.108, 16.716], [-6.206, -17.012, 16.723], [-7.811, -14.642, 16.814], [-4.978, -19.463, 16.676], [-5.042, -3.608, 18.818], [-6.469, -1.155, 18.818], [-8.279, -6.061, 18.818], [-5.424, -10.967, 18.818], [-6.851, -8.514, 18.818], [-8.661, -13.42, 18.818], [-5.806, -18.326, 18.818], [-7.234, -15.873, 18.818], [-9.043, -20.78, 18.818], [-7.374, -3.608, 18.818], [-4.137, -1.155, 18.818], [-5.946, -6.061, 18.818], [-7.756, -10.967, 18.818], [-4.519, -8.514, 18.818], [-6.329, -13.42, 18.818], [-8.138, -18.326, 18.818], [-4.901, -15.873, 18.818], [-6.711, -20.78, 18.818], [-6.66, -4.834, 20.838], [-8.088, -2.381, 20.838], [-5.233, -7.288, 20.838], [-7.042, -12.194, 20.838], [-8.47, -9.741, 20.838], [-5.615, -14.647, 20.838], [-7.425, -19.553, 20.838], [-8.852, -17.1, 20.838], [-5.997, -22.006, 20.838], [-5.755, -2.381, 20.838], [-8.329, -22.006, 20.838], [-4.328, -4.834, 20.838], [-6.138, -9.741, 20.838], [-7.565, -7.288, 20.838], [-4.71, -12.194, 20.838], [-6.52, -17.1, 20.838], [-7.947, -14.647, 20.838], [-5.092, -19.553, 20.838]]}, "notes_on_the_results": {"warnings": ["The ceramic's top, from which the height is taken, is at its highest B, and 0.22 Å above the bare face's. Of the atoms in its outer 1 Å, 2 of 10 B have risen by 0.14 to 0.22 Å, 2 of 10 Nb have risen by 0.11 to 0.14 Å, 5 of 10 B have sunk by 0.11 to 0.18 Å and 1 of 10 Nb has sunk by 0.10 Å. The rest have kept their heights within 0.1 Å."]}, "run_times": ["search of a film's placings with PET-MAD (152 atoms): 142 s on 16 vCPUs (AMD EPYC).", "r²SCAN+rVV10 relaxation of a slab, 5 runs (72 to 152 atoms): 71 to 795 s each on 16 vCPUs (AMD EPYC, Intel Xeon)."]}